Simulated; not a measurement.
{"formula": "Mn5Pt6Ga", "space_group": "Immm", "property": "relaxed structure and formation energy", "method": {"name": "r²SCAN", "program": "our DFT code", "known_error": "On magnetic metals in our tests, it missed measured formation enthalpies by 0.08 eV per atom and volumes by 2% on average. Its competing phases and elements may have used any of our builds. Put on one zero, their energies agreed within 0.13 meV per atom in nine of ten, but about one magnetic run in fifty ended in another state."}, "notes": ["A learned potential took the relaxation's first steps, and DFT finished it. No distortion of lower symmetry was looked for, except any that an order of spins or orbitals brings, so the crystal may be unstable against one.", "The values with spin–orbit coupling rest on a further run, with no atom moved and the spins started along c. All the others leave it out. In our tests on six compounds, our DFT code and VASP differed by 0.01 eV per atom on average in the coupling's effect on the formation energy.", "The hull is built from a list of measured and predicted phases of these elements, in the same method. Most of those were relaxed by a learned potential and then loosely by DFT, which in a few left the potential's cell as it was.", "In our tests the cohesive energies of 22 transition metals missed by 0.4 eV per atom on average, and a compound carries its elements' errors in proportion.", "The states at the Fermi level are averaged over about 0.1 eV.", "A label such as Mn1 counts that element's sites, in the structure's order.", "The formation energy is relative to antiferromagnetic δ-Mn (lower in r²SCAN than its usual form), fcc Pt and α-Ga.", "Our list of phases has no other structure of this formula, so none was compared.", "A non-collinear magnetic order, of which none was calculated, may be lower.", "r²SCAN can give a metal moments that are too large, or that the real one lacks, and can choose the wrong order.", "r²SCAN's large moments on Mn made several metals' volumes over 5% too large in our tests."], "caution": "Some of these results are doubtful; see the notes after them.", "structure": {"cell": {"a": 4.036, "b": 7.218, "c": 12.134}, "sites": [["Mn", "2a", 0, 0, 0], ["Mn", "4i", 0, 0, 0.3255], ["Mn", "4j", 0.5, 0, 0.1627], ["Pt", "4h", 0, 0.2395, 0.5], ["Pt", "8l", 0, 0.2553, 0.1654], ["Ga", "2d", 0.5, 0, 0.5]], "relaxed_in": "r²SCAN", "before_relaxation": {"source": "a calculated one from the Alexandria database", "space_group": "Immm", "cell": {"a": 4.11, "b": 7.129, "c": 12.309}, "sites": [["Mn", "2a", 0, 0, 0], ["Mn", "4i", 0, 0, 0.3283], ["Mn", "4j", 0.5, 0, 0.1622], ["Pt", "4h", 0, 0.2413, 0.5], ["Pt", "8l", 0, 0.2545, 0.1667], ["Ga", "2d", 0.5, 0, 0.5]]}}, "values": {"formation_energy_eV_per_atom": -0.733, "energy_above_hull_meV_per_atom": 19, "cohesive_energy_eV_per_atom": 5.15, "band_gap_eV": 0.0, "states_at_fermi_level_per_eV_per_atom": 0.28, "unenhanced_sommerfeld_coefficient_mJ_per_K2_per_mol_of_atoms": 0.66, "density_g_per_cm3": 14.23, "volume_Å3_per_atom": 14.73, "magnetic_order": "ferrimagnetic", "kind_of_order_is_decided_in_this_method": false, "net_moment_μB_per_formula_unit": 4.35, "formation_energy_with_spin_orbit_eV_per_atom": -0.707, "band_gap_with_spin_orbit_eV": 0.0, "states_at_fermi_level_with_spin_orbit_per_eV_per_atom": 0.29, "dimensions_of_bonding": 3, "is_polar": false, "nearest_neighbours_Å": {"Pt–Ga": 2.66, "Mn–Pt": 2.68}, "neighbours": {"Mn1": "8 Pt (4 at 2.73 and 4 at 2.76 Å) and 4 Mn at 2.82 Å [cuboctahedron]", "Mn2": "8 Pt (6 at 2.68 and 2 at 2.73 Å), 2 Mn at 2.82 Å and 2 Ga at 2.93 Å [cuboctahedron]", "Mn3": "8 Pt at 2.73 Å and 4 Mn at 2.82 Å [cuboctahedron]", "Pt1": "2 Ga at 2.66 Å, 6 Mn (4 at 2.73 and 2 at 2.76 Å) and 4 Pt at 2.85 Å [cuboctahedron]", "Pt2": "1 Ga at 2.67 Å, 7 Mn (3 at 2.68 and 4 at 2.73 Å) and 4 Pt (2 at 2.85 and 2 at 2.88 Å) [cuboctahedron]", "Ga": "8 Pt (4 at 2.66 and 4 at 2.67 Å) and 4 Mn at 2.93 Å [cuboctahedron]"}, "lowest_mixture_of_other_formulas": [{"formula": "MnPt", "space_group": "P4/mmm", "share_of_atoms": 0.833, "formation_energy_eV_per_atom": -0.76, "structure_is_from": "the Materials Project"}, {"formula": "PtGa", "space_group": "P6_3/mmc", "share_of_atoms": 0.167, "formation_energy_eV_per_atom": -0.708, "structure_is_from": "Alexandria"}], "energy_above_that_mixture_meV_per_atom": 19}, "notes_on_the_results": {"notes": ["The magnetic order is undecided, since the lowest states are too close to rank with confidence."]}, "run_times": {"relaxation_and_ground_state": ["The learned potential PET-OMat, first guess at the structure, which DFT may not use (12 atoms): 4 s on 4 vCPUs (AMD EPYC).", "Our DFT code, r²SCAN single point (12 atoms, 48 k-points, spin-polarised): 11 s on 4 vCPUs (Intel Xeon).", "Our DFT code, r²SCAN single point, 34 runs (spin-polarised): from 8 s (12 atoms, 240 k-points, light settings) to 2.5 min (24 atoms, 180 k-points, light settings) on 16 vCPUs (Intel Xeon), summing to 18 min.", "Our DFT code, r²SCAN relaxation, 7 runs (spin-polarised): from 31 s (12 atoms, 243 k-points, 6 steps) to 2.4 min (24 atoms, 240 k-points, 4 steps) on 16 vCPUs, summing to 7.4 min.", "Our DFT code, r²SCAN single point with band energies (12 atoms, 480 k-points, bands at 192 k-points, spin-polarised): 32 s on 16 vCPUs (Intel Xeon).", "Our DFT code, r²SCAN single point with density of states (12 atoms, 135 k-points, 1,080-point k-mesh for the density of states, spin-polarised): 24 s on 16 vCPUs (Intel Xeon).", "Our DFT code, r²SCAN+SOC single point with density of states (12 atoms, 135 k-points, 1,080-point k-mesh for the density of states): 58 s on 16 vCPUs (Intel Xeon).", "Together these used 7.2 vCPU-hours."]}}